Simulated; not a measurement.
{"formula": "MgTiIrAl", "space_group": "F-43m", "property": "point defect", "of": {"defect": "C on Al's site"}, "method": {"name": "r²SCAN supercell at one k-point, searched from several starting structures in PBEsol, corrected for its size, and set against HSE06's band edges", "program": "VASP 6.6.1, with our DFT code for the band edges and the permittivity, and pydefect 0.10.1 for the correction"}, "notes": ["This method can miss carriers that trap themselves on low-spin Co in its oxides, so it may miss one on Ir here, and a shallow level may in truth be deep.", "The remaining notes are on the crystal's structure and ground state.", "In an intermetallic compound, boride, carbide or silicide of a transition metal, the gap in r²SCAN can be too wide as well as too narrow."], "caution": "Some of these results are doubtful; see the notes after them.", "structure": {"cell": {"a": 6.215}, "sites": [["Mg", "4a", 0, 0, 0], ["Ti", "4c", 0.25, 0.25, 0.25], ["Ir", "4b", 0.5, 0.5, 0.5], ["Al", "4d", 0.75, 0.75, 0.75]], "relaxed_in": "r²SCAN", "starting_structure": "a calculated one from the Open Quantum Materials Database"}, "values": {"host_band_gap_eV": 1.62, "stable_charges": [0, -1, -3], "further_charges_may_be_stable": true, "transition_levels": [{"charges": "0/-1", "above_valence_band_eV": 0.01, "below_conduction_band_eV": 1.61, "kind": "shallow acceptor"}, {"charges": "-1/-3", "above_valence_band_eV": 0.22, "below_conduction_band_eV": 1.4}], "formation_energy_with_fermi_level_at_valence_band_top_eV": {"+1": 5.33, "0": 4.76, "-1": 4.77, "-3": 5.21}, "formation_energy_with_fermi_level_in_mid_gap_eV": 2.78, "growth_for_these_energies": {"favours_the_defect": "most", "chemical_potentials_from_elements_at_0_K_eV": {"C": -1.29, "Al": -0.76}, "in_equilibrium_with": ["the phases into which the crystal would decompose, in its place", "solid Mg₄₄Ir₇ from the Materials Project", "solid Mg₂IrAl from Alexandria", "solid Ti₁₃Ir₈Al₉ (structure by analogy)", "solid Ir₂TiAl from OQMD", "solid Ti₆C₅ from Alexandria"]}}, "ground_state": {"method": "r²SCAN", "program": "our DFT code", "energy_above_hull_meV_per_atom": 7, "magnetic_order": "none"}, "notes_on_the_results": {"notes": ["Charges from +1 to −3 were calculated, in a supercell of 52 atoms whose images lie 9.8 Å apart. There, at one mean-value k-point, away from Γ, VASP relaxed 22 defect structures with PBEsol, and then, with r²SCAN, the best at each charge that the defect held. A relaxation stops, often at its first step in the second functional, once it is predicted to gain under 4 meV more in the first or 8 meV in the second, and that gain is counted. One that runs out of steps may have up to 50 meV left. The size correction (after Kumagai and Oba) uses a static permittivity of 36.", "Aligned by the mean electrostatic potential, HSE06's valence-band top lies 0.18 eV below r²SCAN's, and its conduction-band bottom 0.33 eV above r²SCAN's, whose gap is 1.12 eV with the supercell's settings. These values leave out spin–orbit coupling, which narrows the ground state's gap by 0.07 eV. Unless it is said below, a deep level stays put while those edges move, so its depth changes by that edge's shift.", "The level (0/−1) is shallow: no deeper state of its hole was found by a search that began in PBEsol, and a hydrogen-like model with a calculated band mass of 1 free-electron masses binds it by roughly 0.011 eV. The level (−1/−3) is where those two charges cross, but the charge −2 may be stable between them, since its hole might trap itself in so polar a crystal, and no distortion that would trap it was calculated. The charge of −1 may not be stable at all, since the state at a charge of −2 may lie lower. No positive state was found to be stable in the gap (though the crossing (+1/−1) lies only 0.28 eV inside the valence band).", "At a charge of −1, it has 1 Ti at 1.91 Å, 3 Mg at 2.08 to 2.16 Å and 2 Ir at 2.12 to 2.17 Å, where Al had 4 Mg at 2.69 Å, 4 Ir at 2.69 Å and 6 Ti at 3.11 Å (of which 1 Mg is now 3.70 Å away, 5 Ti are now 3.48 to 4.70 Å away and 2 Ir are now 3.88 to 3.90 Å away), and lies 1.5 Å off the site, and one Mg atom has moved 2.0 Å towards the defect's site. At a charge of −3, it has 1 Ir at 1.96 Å, 2 Mg at 1.98 to 2.31 Å, 2 Ti at 2.06 Å and 1 Al at 2.12 Å, where Al had 4 Mg at 2.69 Å, 4 Ir at 2.69 Å and 6 Ti at 3.11 Å (of which 2 Mg are now 3.44 to 3.47 Å away, 4 Ti are now 3.91 to 4.88 Å away and 3 Ir are now 3.56 to 4.68 Å away), and lies 2.2 Å off the site, and one Mg atom has moved 2.5 Å towards the defect's site.", "At a charge of +1 it or the atoms near it can rearrange, but the best such structure that was found misses being stable by 0.57 eV where it comes nearest: it has 1 Ti at 2.15 Å, 2 Ir at 2.16 Å and 4 Mg at 2.17 to 2.56 Å, where Al had 4 Mg at 2.69 Å, 4 Ir at 2.69 Å and 6 Ti at 3.11 Å (of which 5 Ti are now 3.33 to 4.38 Å away and 2 Ir are now 3.48 to 3.58 Å away), and lies 1.1 Å off the site, and 2 Mg atoms have moved 0.9 to 1.0 Å towards the defect's site.", "These energies put the crystal 7 meV per atom above its competing phases of other formulas, which is within the functional's error, so it is taken as level with them, which narrows the chemical potentials' range or fixes them.", "These further numbers aren't settled. A state at a charge of −2 isn't counted, since a carrier might trap itself more deeply. If it is counted, then by r²SCAN's own states, at +1, 0, −1, −2 and −3, (−2/−3) lies 0.51 eV inside the valence band.", "At a charge of −3 it has moved so far that it is really an interstitial beside a vacancy. Only the nearest neighbours are listed, so longer bonds may be left out."], "on_the_method": {"known_error": "Twenty donors' levels were 0.15 eV from measured ones on average, but the seven deeper than 0.1 eV were 0.4 off and the worst 1.4; formation energies were 0.5 eV off for Schottky and Frenkel pairs, nearly all in halides, and a like calculation of neutral oxygen vacancies was 0.8 eV off."}}, "run_times": {"this_property": ["Our DFT code, r²SCAN single point (4 atoms, 6×6×6 k-mesh): 4 s on 4 vCPUs (Intel Xeon).", "Our DFT code, HSE06 single point with band energies (4 atoms, 6×6×6 k-mesh, bands at 2 k-points): 13 s on 16 vCPUs (Intel Xeon).", "Our DFT code, r²SCAN single point with band energies (4 atoms, 7×7×7 k-mesh, bands at 4 k-points): 5 s on 4 vCPUs (Intel Xeon).", "Our DFT code, r²SCAN DFPT Γ-point phonons, permittivity and Born charges with their ground state (4 atoms, 7×7×7 k-mesh, further k-points of its own for the field's response): 17 s on 4 vCPUs (Intel Xeon).", "pydefect, finite-size charge corrections, 23 runs: 2 to 3 s each on 4 vCPUs, summing to 49 s.", "Its runs, timed or not, include those on the perfect crystal, and any on an element, but not those behind its hull of competing phases."]}}